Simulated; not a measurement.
{"step": "Ti(N(CH3)2)3(Cp)* → Ti(CH3NCH2)(N(CH3)2)2(Cp)* + H*", "abbreviations": {"Cp": "cyclopentadienyl, C5H5"}, "face": "C49-TiSi₂(021)", "about": "Part of a network of reactions for the thermal atomic layer deposition of TiSi2 on itself. The slab was cut from the crystal at rev-vdW-DF2's lattice (a = 3.537, b = 13.585, c = 3.572 Å), and is 8.6 Å thick, with its lowest 56% of atoms held and Si outermost. In rev-vdW-DF2 it had the lowest surface energy, by only 0.1%, of 34 endings of 9 low-index faces that aren't polar, each in its smallest cell, at chemical potentials midway between those of the film's equilibria with its two neighbouring solids. In rev-vdW-DF2's tests of this slab with Cl, CO and an adatom, a finer k-mesh than the energies' moved an energy of adsorption by up to 0.010 eV (0.7%), a wider cell (where the site was the same) by 0.01 eV (0.8%), and more held layers by 0.04 eV (3.3%), where the percentages are of those energies' mean size. By rev-vdW-DF2's static energies this ending would take up more Si even at the film's Si-poor limit, so a lone fragment here binds to a face that would probably be partly covered. The solid TiSi2 of a cycle's reactions is the usual form, against which this one's static energy is -0.015 eV an atom in rev-vdW-DF2. The film is taken to be this form of the crystal, though it may grow in another, or be amorphous.", "method": "Plane-wave PAW DFT in our DFT code. rev-vdW-DF2 made the structures and vibrations, from starts that learned potentials proposed, and r²SCAN+rVV10, optB88-vdW and RPBE are single points on those structures. optB88-vdW is close kin to rev-vdW-DF2, so their agreement shows little, and RPBE has no dispersion, so it binds large fragments too weakly. A star marks what is adsorbed. Each fragment is alone in its cell on a clean face, where a film that grows is crowded and rough. Energies are electronic, with no zero-point energy unless they say so. The slab is Ti42Si84, with its lowest 70 atoms held, in a cell of 1.90 nm² by 30 Å, with a dipole correction. Its k-mesh is 2×2 shifted for structures and 2×2 shifted for energies, which are extrapolated from a Gaussian smearing of 0.2 eV. Each energy had a search for lower electronic states. rev-vdW-DF2's also tested for a magnet, and the other methods have spin only where it found one. Wavenumbers are with the slab held still, so by the reduced mass the stretch of a bond to one of its atoms is too low, by up to about half where that atom is much the lighter. Reactants and products are each at their lowest found, and apart, from runs that aren't among those timed here. For a metal complex that any cycle doses, a whole silane, H2, O2, O3 and N2O, that is only among the forms in which it lands from the gas. Free molecules and solids were relaxed in rev-vdW-DF2 too, in cells and meshes of their own, and each method has one cutoff for them and the slab. Atoms count as bonded within 1.22 times the sum of their covalent radii plus 0.1 Å, and hollows of different stacking aren't told apart.", "search": "The learned potential PET-MAD began 18 scans and 40 guesses with the bonds half made, and refined the lowest, which it also tried at 24 other places. Another learned potential climbed from 32 copies of the lowest tops. DFT tried 4 of the lowest paths, and a lower one may exist. Moves between sites and conformers are taken to be faster than the step. One calculator jumped between all these structures, which is the likely cause of any warning on its trajectory's energy.", "known_errors": ["Against 15 barriers of small molecules on Ru, Rh, Ir and NiAl, derived from measurements (three are those of functionals that match molecular beams, one of them RPBE), the mean absolute error was 0.41 eV (46% of the mean size) in rev-vdW-DF2, 0.50 (55%) in r²SCAN+rVV10, 0.35 (39%) in optB88-vdW and 0.16 (18%) in RPBE. On average rev-vdW-DF2 put the 7 from the gas 0.56 eV (77%) too low, the 5 splittings on the surface 0.29 eV (31%) too low and the 3 recombinations 0.28 eV (22%) too high. In rev-vdW-DF2, 29 differences between them of over 0.2 eV (0.87 on average) were 58% off, and 86% had the right sign. So rev-vdW-DF2 missed our pass mark (0.2 eV and 25%, with differences under 50% off and 85% right in sign). RPBE met it. Trends between faces are barely tested. No measured case had a halogen, a precursor or a large ligand, or was on Mo or a silicide.", "In all 26 whole reactions that were checked against tabulated enthalpies (of metal halides, carbonyls and RuO₄), all four methods put the way from the gaseous precursor to the film too far uphill, by a mean 1.6 to 1.9 eV a molecule (47% to 57% of the mean size). Their spread doesn't show this error, and how it's shared among the steps is unknown.", "A random 162 steps were searched again on PET-MAD alone, about three times as hard and from another seed. In rev-vdW-DF2 its top was over 0.1 eV lower (about 14% of a typical barrier) in 24, and that much higher in 11. Only 10 of the lower ones were converged saddles that lead to the products, and those were at most 0.5 eV lower.", "As a test of the program alone, VASP made r²SCAN+rVV10 single points on the same structures for 1099 steps of smaller fragments without spin. Its barriers differed from our DFT code's by a mean 0.004 eV (0.6% of their mean size), and by at most 0.03."], "outcome": "The top is a saddle that was converged on DFT's forces, with a negative curvature along its mode. DFT relaxations from its two sides gave the structures before and after it. Those could stop at 0.05 eV/Å, so either may be a shelf and no true minimum.", "top_above_the_reactants_eV": {"rev-vdW-DF2": 0.89, "r²SCAN+rVV10": 0.94, "optB88-vdW": 0.89, "RPBE": 0.41, "range": "0.53 eV, 68% of their mean size (0.05 eV without RPBE)"}, "top_above_the_free_molecule_eV": {"rev-vdW-DF2": -0.34, "r²SCAN+rVV10": -0.46, "optB88-vdW": -0.45, "RPBE": 0.87, "range": "1.33 eV, 251% of their mean size (0.12 eV without RPBE)", "signs": "differ, but only by RPBE's"}, "reaction_energy_eV": {"rev-vdW-DF2": -0.31, "r²SCAN+rVV10": -0.43, "optB88-vdW": -0.25, "RPBE": 0.13, "range": "0.56 eV, 200% of their mean size (0.18 eV without RPBE)", "signs": "differ, but only by RPBE's"}, "rates": {"about": "By transition-state theory, at kT/h over the highest in free energy of the top and the two sides, with no tunnelling, diffusion or count of equivalent paths. Where two fragments meet, a constant is per site, and is to be multiplied by both coverages. The adsorbate's atoms vibrate harmonically on a rigid slab, with imaginary modes and those under 50 cm⁻¹ raised to that, which understates the entropy of what is loosely bound.", "°C": [200, 300, 400], "forward": {"rev-vdW-DF2_zero_point_change_to_the_top_eV": -0.2, "rev-vdW-DF2_prefactor_over_the_top_at_300_°C_per_s": "1.8e+14", "log10_rate_constant_per_s": {"rev-vdW-DF2": [6.8, 8.2, 9.2], "r²SCAN+rVV10": [6.3, 7.8, 8.8], "optB88-vdW": [6.7, 8.1, 9.1], "RPBE": [11.9, 12.1, 12.1], "range": [5.6, 4.3, 3.3], "range_without_RPBE": [0.5, 0.4, 0.4]}}, "backward": {"rev-vdW-DF2_zero_point_change_to_the_top_eV": -0.06, "rev-vdW-DF2_prefactor_over_the_top_at_300_°C_per_s": "2.2e+15", "log10_rate_constant_per_s": {"rev-vdW-DF2": [3.1, 5.3, 6.9], "r²SCAN+rVV10": [1.3, 3.8, 5.6], "optB88-vdW": [3.6, 5.8, 7.3], "RPBE": [12.8, 13.1, 13.1], "range": [11.5, 9.3, 7.5], "range_without_RPBE": [2.3, 2.0, 1.7]}}, "from_the_gas": {"about": "Of an ideal gas that is trapped at every collision, and then either leaves or takes this step, on 15 sites a nm².", "collisions_per_site_and_s_at_10_Pa": [5200.0, 4700.0, 4300.0], "log10_chance_per_collision": {"rev-vdW-DF2": [-2.0, -2.6, -3.0], "r²SCAN+rVV10": [-0.7, -1.5, -2.0], "optB88-vdW": [-0.8, -1.6, -2.1], "RPBE": [-14.8, -13.5, -12.7], "range": [14.1, 12.0, 10.7], "range_without_RPBE": [1.3, 1.1, 1.0]}}}, "in_rev-vdW-DF2": {"apart": {"Ti(N(CH3)2)3(Cp)*": "N to 1 Si", "Ti(CH3NCH2)(N(CH3)2)2(Cp)*": "C to 1 Si; H to 1 Ti; N to 1 Si", "H*": "H to 1 Si"}, "along_the_path": {"before": {"eV_against_the_top_on_the_structures_mesh": -0.43, "parting_C16–H18_Å": 1.11, "bonded": "no bond to the slab"}, "top": {"eV_against_the_top_on_the_structures_mesh": 0.0, "parting_C16–H18_Å": 1.53, "bonded": "H to 1 Si"}, "after": {"eV_against_the_top_on_the_structures_mesh": -0.17, "parting_C16–H18_Å": 2.39, "bonded": "H to 1 Si and 1 Ti"}}, "at_the_top": {"bonds_to_the_slab_Å": {"H18–Si(s)": [1.64]}, "own_bonds_Å": {"Ti1–N6": 1.9, "C2–N6": 1.45, "N6–C7": 1.47, "Ti1–N15": 2.1, "C11–N15": 1.46, "N15–C16": 1.33, "Ti1–N24": 1.93, "C20–N24": 1.45, "N24–C25": 1.45, "Ti1–C29": 2.37, "Ti1–C31": 2.41, "C29–C31": 1.42, "Ti1–C33": 2.41, "C31–C33": 1.41, "Ti1–C35": 2.37, "C33–C35": 1.42, "Ti1–C37": 2.36, "C29–C37": 1.42, "C35–C37": 1.42}, "bader_charge_e": 0.09, "bader_charges_e": {"Ti1": 1.88, "C2": 0.34, "N6": -1.08, "C7": 0.29, "C11": 0.32, "N15": -1.17, "C16": 0.5, "C20": 0.34, "N24": -1.09, "C25": 0.35, "C29": -0.16, "C31": -0.13, "C33": -0.12, "C35": -0.14, "C37": -0.13}, "work_function_eV": {"clean": 4.95, "with_it": 3.52}, "largest_move_of_a_slab_atom_Å": 0.25, "wavenumbers_cm-1": "391i 20 23 32 38 49 54 60 74 103 110 132 136 142 165 171 174 193 200 207 219 228 253 273 285 303 307 336 344 363 376 386 409 542 551 568 585 598 601 794 797 805 808 831 835 890 901 918 941 947 992 1007 1017 1030 1037 1049 1053 1055 1061 1073 1095 1103 1105 1124 1129 1139 1222 1228 1235 1251 1278 1361 1366 1382 1385 1393 1406 1410 1415 1417 1423 1425 1428 1430 1431 1436 1438 1439 1443 1454 1459 1542 2852 2858 2865 2872 2893 2902 2902 2913 2916 2942 2961 2979 3003 3030 3033 3054 3086 3108 3116 3129 3137 3148", "structure_Å": "Ti1 0.00 0.00 4.42; C2 -2.94 -0.13 3.28; H3 -3.79 -0.41 3.94; H4 -2.93 0.95 3.16; H5 -3.14 -0.58 2.28; N6 -1.69 -0.63 3.82; C7 -1.75 -2.09 3.97; H8 -2.59 -2.38 4.62; H9 -0.82 -2.49 4.41; H10 -1.90 -2.57 2.98; C11 2.89 -0.71 3.43; H12 3.17 0.03 2.66; H13 3.14 -0.29 4.41; H14 3.51 -1.61 3.26; N15 1.47 -1.02 3.33; C16 1.17 -1.88 2.36; H17 1.95 -2.58 2.00; H18 1.15 -1.18 1.00; H19 0.14 -2.23 2.26; C20 1.39 -0.65 6.94; H21 1.29 0.08 7.78; H22 2.22 -0.32 6.30; H23 1.67 -1.62 7.39; N24 0.15 -0.77 6.19; C25 -0.95 -1.14 7.06; H26 -1.08 -0.41 7.88; H27 -1.89 -1.19 6.50; H28 -0.77 -2.13 7.52; C29 1.28 1.98 4.64; H30 2.31 1.92 4.99; C31 0.86 1.94 3.28; H32 1.50 1.84 2.41; C33 -0.55 2.05 3.27; H34 -1.17 2.02 2.37; C35 -1.00 2.14 4.61; H36 -2.04 2.21 4.94; C37 0.13 2.11 5.46; H38 0.12 2.17 6.55; Si(s) 1.47 -0.55 -0.48"}}, "notes": ["Ti(N(CH3)2)3(Cp)* is taken as it lands from the gas, with no full bond from its Ti to the slab. A form with one may be much lower, and may be the one in which it lands on another face.", "Whatever has over nine atoms other than H is in a wider cell than the rest. Each energy is taken against its own cell's clean slab.", "In RPBE the reactant lies above the free molecule at this structure, so that method's rates here mean little."], "run_times": ["a search for a fragment's poses with the learned potential PET-MAD (164 atoms): 1,575 s on 16 vCPUs (AMD EPYC).", "a search for a step's saddles with the learned potential PET-MAD (164 atoms): 1,801 s on 16 vCPUs (AMD EPYC).", "rev-vdW-DF2 search for a saddle and its ends in our DFT code, with the learned potential PET-MAD choosing the steps, 2 runs (164 atoms): 2,492 to 20,506 s each on 16 vCPUs (Intel Xeon).", "rev-vdW-DF2 relaxation of a slab in our DFT code (126 atoms): 64 s on 16 vCPUs (AMD EPYC).", "rev-vdW-DF2 single point on a slab in our DFT code, with a search for lower electronic states, 3 runs (126 to 164 atoms): 69 to 683 s each on 16 vCPUs (AMD EPYC, Intel Xeon).", "r²SCAN+rVV10 single point on a slab in our DFT code, with a search for lower electronic states, 2 runs (126 to 164 atoms): 154 to 389 s each on 16 vCPUs (AMD EPYC, Intel Xeon).", "optB88-vdW single point on a slab in our DFT code, with a search for lower electronic states, 2 runs (126 to 164 atoms): 61 to 67 s each on 16 vCPUs (AMD EPYC).", "RPBE single point on a slab in our DFT code, with a search for lower electronic states, 2 runs (126 to 164 atoms): 65 to 188 s each on 16 vCPUs (Intel Xeon).", "searches for saddles and their ends with a learned potential, and not DFT (164 atoms): 29 s on one shared H100.", "rev-vdW-DF2 force constants of an adsorbate by finite differences in our DFT code, 7 runs (164 atoms): 1,035 to 3,086 s each on 16 vCPUs (AMD EPYC, Intel Xeon)."]}